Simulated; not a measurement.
{"formula": "GaAlF6", "space_group": "R-3", "property": "point defect", "of": {"defect": "Ti on Al's site"}, "method": {"name": "r²SCAN supercell at one k-point, searched from several starting structures in PBEsol, relaxed in VASP, given its energies by single points in our DFT code, corrected for its size, and set against HSE06's band edges", "program": "VASP 6.6.1 for the supercells' structures, with our DFT code for their energies, our DFT code for the band edges and the permittivity, and pydefect 0.10.1 for the correction", "known_error": "Twenty-nine levels of Ti to Cu, nearly all in tetrahedral semiconductors, were 0.2 eV from measured ones on average, but both in gaps of over 3.5 eV were 0.8 too high; formation energies were 0.5 eV off for Schottky and Frenkel pairs, nearly all in halides, and a like calculation of neutral oxygen vacancies was 0.8 eV off. All those tests but the oxygen vacancies' had VASP's energies for the supercells, and not our DFT code's. The cells weren't relaxed again in our DFT code, which would usually change the energies only slightly. A capture's relaxation and emission peak are more sensitive to that."}, "notes": ["Charges from +1 to −1 were calculated, in a supercell of 64 atoms whose images lie 9.8 Å apart. There, at one mean-value k-point, away from Γ, VASP relaxed ten defect structures with PBEsol, and then, with r²SCAN, the best at each charge that the defect held. A relaxation stops, often at its first step in the second functional, once it is predicted to gain under 4 meV more in the first or 8 meV in the second, and that gain is counted. One that runs out of steps may have up to 50 meV left. The size correction (after Kumagai and Oba) uses a static permittivity of 5.2 to 5.7 by axis.", "Where Ti has a partly filled d or f shell, its levels are less sure, since r²SCAN misplaces such a shell.", "The remaining notes are on the crystal's structure and ground state.", "The gap of a halide in r²SCAN is typically 25 to 35% too narrow, by our tests."], "structure": {"cell": {"a": 4.903, "c": 12.792}, "sites": [["Ga", "3a", 0, 0, 0], ["Al", "3b", 0, 0, 0.5], ["F", "18f", 0.0082, 0.3986, 0.2481]], "relaxed_in": "r²SCAN", "starting_structure": "a calculated one from the Alexandria database"}, "values": {"host_band_gap_eV": 8.92, "stable_charges": [1, 0, -1], "transition_levels": [{"charges": "+1/0", "above_valence_band_eV": 5.64, "below_conduction_band_eV": 3.28}, {"charges": "0/-1", "above_valence_band_eV": 8.65, "below_conduction_band_eV": 0.27}], "formation_energy_with_fermi_level_at_valence_band_top_eV": {"+1": -5.4, "0": 0.24, "-1": 8.9}, "formation_energy_with_fermi_level_in_mid_gap_eV": -0.94, "growth_for_these_energies": {"favours_the_defect": "most", "chemical_potentials_from_elements_at_0_K_eV": {"Ti": -2.99, "Al": -3.87}, "in_equilibrium_with": ["solid AlF₃ from the Materials Project", "solid TiF₃ from the Materials Project"]}, "unpaired_electrons": {"+1": 0, "0": 1, "-1": 2}, "capture_of_a_carrier": {"charge_before": 0, "captures": "hole", "zero_phonon_line_eV": 5.64, "relaxation_energy_eV": 1.55, "mean_phonon_energy_meV": 75, "huang_rhys_factor": null, "classical_barrier_to_nonradiative_capture_eV": null, "emission_peak_if_radiative_eV": 4.1, "emission_width_at_300_K_eV": 0.85}}, "ground_state": {"method": "r²SCAN", "program": "our DFT code", "energy_above_hull_meV_per_atom": 4, "magnetic_order": "none"}, "notes_on_the_results": {"notes": ["Aligned by the mean electrostatic potential, HSE06's valence-band top lies 1.15 eV below r²SCAN's, and its conduction-band bottom 0.36 eV above r²SCAN's, whose gap is 7.41 eV with the supercell's settings. Unless it is said below, a deep level stays put while those edges move, so its depth changes by that edge's shift.", "The formation energies and levels are from single points in our DFT code with r²SCAN, at the same k-point, on the structures that VASP relaxed: the perfect cell's and the defect's at charges of +1, 0 and −1. The elements' energies are our DFT code's too, as the chemical potentials are. The structures, the spins, the orbitals that decide which states count and the relaxation that follows a capture are VASP's. So are r²SCAN's own gap and band edges above, and the energy by which the perfect crystal traps a carrier, which therefore compares only roughly with the energies here.", "At a charge of +1, it has 6 F at 1.87 Å, where Al had 6 F at 1.81 Å. At a charge of 0, with one unpaired electron and 97% of the atoms' spin on one Ti, it has 6 F at 1.94 to 1.98 Å, where Al had 6 F at 1.81 Å. At a charge of −1, with two unpaired electrons and 92% of the atoms' spin on one Ti, it has 6 F at 2.04 Å, where Al had 6 F at 1.81 Å.", "These energies put the crystal 4 meV per atom above its competing phases of other formulas, which is within the functional's error, so it is taken as level with them, which narrows the chemical potentials' range or fixes them.", "At a charge of 0 the defect can capture a hole from the valence-band top, which frees 5.64 eV. The atoms then move, by 1.6 amu^½ Å in mass-weighted distance, and give 1.55 eV to phonons, so the emission peaks at 4.10 eV. Of that relaxation, 0.66 eV is the correction for the cell's size, mostly for the ions' polarisation beyond it. The motion and its forces are only those within the cell. By the forces that set off that motion, the phonons' mean energy is 75 meV. That makes the band 0.80 eV wide at half its height in the cold, and 0.85 eV at 300 K. The classical barrier to capture and the Huang–Rhys factor are too sensitive to the small forces that were left on the initial structure to be given. Any error in HSE06's gap passes into these energies. Stiff modes rule the phonons' mean energy, so a Huang–Rhys factor made from it would be a lower bound. This isn't the light of a transition within Ti's own d or f shells, which wasn't calculated. The hole is taken from its band's edge, though by this method it first traps itself in this crystal, by 1.74 eV, which would lower the zero-phonon line by as much. In our tests in GaN, this method's emission peaks were 0.15 to 0.9 eV too low.", "F₂ is taken as no richer than at 1000 K and 1 bar, and all else is at 0 K. With the Fermi level less than 5.40 eV above the valence-band top, or less than 0.03 eV below the conduction-band bottom, its energy is below zero, so it would form until it had pushed the Fermi level back.", "The level (0/−1) lies inside r²SCAN's own conduction band, and would leave the gap if it moved with that edge to HSE06's. By this method, the last electron at a charge of −1 is bound hardly more deeply, if at all, than one that traps itself in the perfect crystal, which gains 0.82 eV with its self-interaction avoided. So it may belong or pass to the host, and that charge may not be stable. Each charge's spin was chosen at a k-point that splits degenerate levels, and in PBEsol unless another came close there, so a higher one may be the true one. Only the nearest neighbours are listed, so longer bonds may be left out. HSE06 often makes so wide a gap too narrow, by a few tenths of an eV or, in the widest, by over 2 eV, so levels may lie further from one edge or both than is given, and one just inside the true gap may be missed. The edges' error also passes into the formation energies of charged states, and of those with a shallow or localised carrier."]}, "run_times": {"this_property": ["Our DFT code, r²SCAN single point (8 atoms, 100 k-points): 5 s on 4 vCPUs (AMD EPYC).", "Our DFT code, HSE06 single point with band energies (8 atoms, 4×4×4 k-mesh, bands at 1 k-point): 15 s on 16 vCPUs (AMD EPYC).", "Our DFT code, r²SCAN single point with band energies (8 atoms, 6×6×6 k-mesh, bands at 4 k-points): 6 s on 4 vCPUs (AMD EPYC).", "Our DFT code, r²SCAN DFPT Γ-point phonons, permittivity and Born charges with their ground state (8 atoms, 100 k-points, further k-points of its own for the field's response): 11 s on 16 vCPUs (AMD EPYC).", "pydefect, finite-size charge corrections, 12 runs: 2 to 3 s each on 4 vCPUs (Intel Xeon), summing to 25 s.", "Our DFT code, r²SCAN single point, 4 runs (64 atoms, 1 k-point): from 11 s to 85 s (spin-polarised) on 4 vCPUs (Intel Xeon), summing to 3.2 min.", "Its runs, timed or not, include those on the perfect crystal, and any on an element, but not those behind its hull of competing phases."]}}